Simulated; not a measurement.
{"formula": "Nb2NiSe2S4", "space_group": "C2/m", "property": "lattice thermal conductivity", "of": {"temperature_K": 300}, "method": {"name": "the phonons' Boltzmann equation with three-phonon, four-phonon and isotope scattering but none by electrons, and wave-like tunnelling between branches, on forces from r²SCAN+rVV10", "program": "The DFT code, phono3py 4.13 and FourPhonon 1.3, with our own scripts for the force constants", "known_error": "In our test on six metals, against the lattice's part in published calculations that have the electrons' scattering, three came within 15% and three were about 2 to 4 times too high, and four carbides and nitrides that we checked for their high values were 4 to 9 times too high."}, "notes": ["Se and S are ordered here on sites with like surroundings, over which a real sample may mix them at random. The conductivity is the ordered model's. Scattering by disorder is left out, so the disordered alloy's may be several times lower, above all where it mixes unlike masses.", "The conductivity is a mean over directions, for the perfect lattice as it is at 0 K, whether or not that survives to this temperature.", "The force constants were fitted to the forces in 158 randomly displaced supercells, without the long-range forces of Born charges, which need a gap.", "Across weak bonds the value is the least sure: in three layered crystals, other random supercells moved it by 11 to 24%, and the ratio of the best direction to the worst by up to 37%.", "The strongest bonds set the cubic forces' share, which says little of a loosely held atom.", "The carriers' medians are weighted by the heat that each mode carries, and that of the free path needn't be the product of the other two. These medians follow whichever modes still carry the heat, so more scattering can raise them.", "The carriers' speed along a direction is only its part that way, and the figures that name no direction are of the mean.", "Branches are counted from the lowest at each wavevector.", "The phonons' mesh has 1,330 wavevectors, and a listed mode's share of the heat is that of all its equivalent wavevectors together. The modes nearest Γ also stand for the longer waves that the mesh misses, so their shares, and those of the lowest frequencies, depend on the mesh.", "The grains' walls are taken to scatter every phonon. The values by axis within one grain include tunnelling.", "An element's sites are numbered in the order in which the structure lists them.", "The heat capacity and the diffusivity too are the vibrations' alone.", "The supercells' electrons are smeared by 0.2 eV, which weakens any anomaly that comes from the Fermi surface.", "Wavevectors q are in the reciprocal axes of the conventional cell."], "values": {"conductivity_W_per_m_K": 16, "conductivity_by_axis_W_per_m_K": {"a": 2.4, "b": 32, "c": 11}, "principal_conductivities_W_per_m_K": [2.1, 15, 32], "isotopically_pure_conductivity_W_per_m_K": 17, "conductivity_in_100_nm_grains_W_per_m_K": 8.7, "conductivity_by_axis_within_one_100_nm_grain_W_per_m_K": {"a": 1.1, "b": 18, "c": 4.8}, "frequency_below_which_heat_is_carried_in_100_nm_grains_cm-1": {"50%": 81, "90%": 198}, "percent_of_heat_by_the_lowest_three_branches_in_100_nm_grains": 54, "lattice_thermal_diffusivity_mm2_per_s": 8.8, "isochoric_heat_capacity_MJ_per_m3_K": 1.87, "heat_carriers": {"median_free_path_nm": 85, "median_speed_km_per_s": 2.9, "median_lifetime_ps": 25, "percent_of_heat_capacity_that_carries_half_the_heat": 1.8}, "heat_carriers_along_the_best_direction": {"median_speed_km_per_s": 2.9, "median_lifetime_ps": 20, "percent_of_heat_capacity_that_carries_half_the_heat": 1.4}, "heat_carriers_along_the_worst_direction": {"median_speed_km_per_s": 1.2, "median_lifetime_ps": 57, "percent_of_heat_capacity_that_carries_half_the_heat": 0.21}, "frequency_below_which_heat_is_carried_cm-1": {"50%": 55, "90%": 159}, "percent_of_heat_by_frequency_cm-1": {"0 to 25": 11, "25 to 50": 36, "50 to 75": 18, "75 to 100": 14, "100 to 125": 6, "125 to 150": 4, "150 to 175": 3, "175 to 200": 2, "200 to 225": 2, "over 225": 3}, "percent_of_heat_by_branch": {"1": 17, "2": 22, "3": 31, "4": 7, "5": 6, "6": 2, "7 to 27": 14}, "modes_that_carry_the_most_heat": [{"branch": 3, "at": "q = (1/5, 1/19, −1/7)", "equivalent_wavevectors": 4, "frequency_cm-1": 34, "speed_km_per_s": 5.5, "lifetime_ps": 100, "percent_of_heat": 2.3}, {"branch": 3, "at": "q = (1/5, 1/19, 0)", "equivalent_wavevectors": 4, "frequency_cm-1": 35, "speed_km_per_s": 5.3, "lifetime_ps": 110, "percent_of_heat": 2.3}, {"branch": 3, "at": "q = (1/5, 0, 0)", "equivalent_wavevectors": 2, "frequency_cm-1": 24, "speed_km_per_s": 5.2, "lifetime_ps": 180, "percent_of_heat": 2.2}, {"branch": 3, "at": "q = (0, 1/19, 0)", "equivalent_wavevectors": 2, "frequency_cm-1": 32, "speed_km_per_s": 5.9, "lifetime_ps": 140, "percent_of_heat": 2.0}, {"branch": 3, "at": "q = (0, 0, 1/7)", "equivalent_wavevectors": 2, "frequency_cm-1": 31, "speed_km_per_s": 5.8, "lifetime_ps": 110, "percent_of_heat": 1.5}, {"branch": 3, "at": "q = (0, 1/19, 1/7)", "equivalent_wavevectors": 4, "frequency_cm-1": 39, "speed_km_per_s": 5.0, "lifetime_ps": 76, "percent_of_heat": 1.4}, {"branch": 2, "at": "q = (1/5, 1/19, 0)", "equivalent_wavevectors": 4, "frequency_cm-1": 24, "speed_km_per_s": 3.6, "lifetime_ps": 120, "percent_of_heat": 1.1}, {"branch": 2, "at": "q = (0, 1/19, 1/7)", "equivalent_wavevectors": 4, "frequency_cm-1": 28, "speed_km_per_s": 3.6, "lifetime_ps": 110, "percent_of_heat": 1.0}], "heat_capacity_weighted_anharmonic_linewidth_percent_of_frequency": 0.69, "cubic_forces_at_classical_thermal_displacements_percent_of_harmonic": 15, "four_phonon_percent_of_heat_carrying_phonons_scattering": 4, "tunnelling_percent_of_conductivity": 0}, "structure": {"cell": {"a": 12.154, "b": 3.301, "c": 9.996, "beta": 117.13}, "sites": [["Ni", "2a", 0, 0, 0], ["Nb", "4i", 0.3268, 0, 0.7221], ["Se", "4i", 0.3461, 0, 0.4598], ["S", "4i", 0.0048, 0, 0.2227], ["S", "4i", 0.2021, 0, 0.1134]], "relaxed_in": "r²SCAN+rVV10", "starting_structure": "a calculated one from the Open Quantum Materials Database"}, "ground_state": {"method": "r²SCAN+rVV10", "program": "dft", "energy_above_hull_meV_per_atom": 35, "magnetic_order": "none"}, "notes_on_the_results": {"notes": ["The direction of the lowest principal value lies 9° from a.", "In r²SCAN+rVV10 the crystal has no gap, or one of under 0.1 eV. Heat that electrons carry, which is most of a good metal's, is left out, and so is their scattering of phonons. In our test, InAs, InSb and black phosphorus, whose calculated gaps are under 0.1 eV, came within 13% of their measured conductivities. Cu, TiC and θ-TaN came within 15% of the lattice's part in published calculations that have that scattering, but W was 4 times as high. Al was about 2 to 3.5 times as high as published even without it. TiN, HfN, TaC and NbC, which were checked for their high values, were 4 to 9 times as high as published lattice parts.", "The conductivity would be 5% higher without four-phonon scattering, and 9% lower in the relaxation-time approximation.", "Our own correction for the longest sound waves, which phono3py's mesh samples poorly, gives 8% of the conductivity.", "By the fitted force constants, the lowest optical mode at Γ is 79 cm⁻¹, moving the atoms mostly along b, with 56% of its kinetic energy on Nb, 33% on S (21% on S2 and 12% on S1) and 11% on Se; and the lowest mode of the waves that double the cell, at q = (1, 0, 1/2), is 24 cm⁻¹, moving the atoms mostly along b, with 34% of its kinetic energy on Nb, 33% on Se, 22% on S (12% on S1 and 10% on S2) and 10% on Ni. Under 40 cm⁻¹ the fit can be off by tens of cm⁻¹, and can hide a weak instability. A mode can be low because its atoms are heavy, so these shares needn't show which atom is held most loosely.", "A separate calculation of its harmonic spectrum, by frozen waves, found no imaginary mode at its own wavevectors."]}, "run_times": {"this_property": ["Drawing of randomly displaced supercells: 1 s on 4 vCPUs (Intel Xeon).", "r²SCAN+rVV10 single point, 162 runs: from 12 s (27 atoms, 36 k-points) to 80 s (36 atoms, 48 k-points) on 16 vCPUs, summing to 79 min.", "phono3py and FourPhonon, phonon Boltzmann transport with three-phonon scattering and randomly sampled four-phonon processes, after a fit of force constants to given forces (9 atoms, 1,330 three-phonon q-points): 5.2 min on 16 vCPUs (Intel Xeon).", "Together these used 22 vCPU-hours."]}}